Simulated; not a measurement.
{"material": "amorphous Sb₄₈Ge₁₃Ga₈Te₃₁", "family": "selector and phase-change alloys", "design": {"base": "Sb", "second": "Te", "second_percent": 31, "third": "Ge", "third_percent": 13, "fourth": "Ga", "fourth_percent": 8}, "nominal_atomic_percent": {"Ga": 8.0, "Ge": 13.0, "Sb": 48.0, "Te": 31.0}, "method": "One cell of this glass, which learned potentials quenched from the melt and DFT then relaxed. One cell's values scatter about the glass's. The melts were cooled under a load, which was chosen to bring six trial glasses near their measured densities. So fast a quench leaves more disorder than a real glass has, and the composition may really crystallise or unmix. VASP then calculated the cells in r²SCAN+rVV10 at one k-point, without spin. A cell counts as relaxed if no force is over 0.15 eV/Å. A learned potential proposes how the ions follow a strain or a field, and directions in which it slides are pinned. That can leave one cell's modulus a fifth too high. The moduli are Voigt's averages, an upper bound. Neighbours are counted within 0.4 Å of the sum of their covalent radii but not across four-membered rings, and their means are over the atoms. The mean bond length averages each kind of bond's median. The formation energy is from the elements' crystals and molecules, whose runs had their own cutoff and k-meshes, with no correction. The electrons' responses are plain r²SCAN's. The spectrum is of independent electrons on a finer mesh, with the empty bands raised by HSE06's shift. Tauc's line is fitted where α is 100,000 to 400,000 per cm. The index is at 1550 nm, from that spectrum alone. The index leaves out the defects' absorption, below the Tauc gap or under 0.25 eV in r²SCAN. A nearly gapless cell's index can be a fifth from the others'.", "check_against_measurements": {"summary": "Against measurements on chalcogenide films and glasses, this method's mean error, and its root-mean-square error in a change, were: density 3% low and 4% (32 cases, and 1 with no value); Young's modulus 14% low and 20% (32 cases); index 7% high and 11% (18 cases); dielectric constant κ 4% high and 24% (8 cases, and 2 with no value); Tauc gap 22% low and 29% (27 cases). Over amorphous materials of all sorts, they were 1% high and 2% for 50 bond lengths, and 1% high and 13% for 53 coordination numbers. Between like materials the Tauc gap did no better than predicting no change. There were too few cases to judge dielectric constant κ. No formation energy or thermal conductivity was compared.", "properties": {"density": {"bar": "met", "least_change_taken_as_resolved": "10%"}, "Young's modulus": {"bar": "missed, with an error in a change of 20%, against a bar of 13% and 44% for predicting no change", "least_change_taken_as_resolved": "22%"}, "refractive index": {"bar": "missed, with an error in a change of 11%, against a bar of 3.5% and 22% for predicting no change", "least_change_taken_as_resolved": "13%"}, "mean bond length": {"bar": "missed, with an error in a change of 2.7% among films, against a bar of 2% and 22% for predicting no change", "least_change_taken_as_resolved": "4%"}, "mean coordination number": {"bar": "missed, with an error in a change of 13% (15% among films), against a bar of 10% and 69% for predicting no change", "least_change_taken_as_resolved": "17%"}}, "failed": {"Tauc gap, between like materials": "an error in a change of 29%, against a bar of 9% and 24% for predicting no change"}}, "atoms_in_the_cell": {"Ga": 8, "Ge": 13, "Sb": 48, "Te": 31}, "density_g_per_cm3": 5.871, "youngs_modulus_gpa": 32.434, "mean_coordination": 3.08, "mean_bond_length_angstrom": 2.791, "formation_energy_ev_per_atom": 0.031, "refractive_index": 5.428, "bulk_modulus_gpa": 22.366, "shear_modulus_gpa": 12.888, "hse06_gap_between_levels_at_gamma_ev": 0.558, "failures": ["It gave no response to a field. Its gap in r²SCAN is under 0.25 eV, which is too narrow for a finite field."], "structure_from_the_learned_potential": {"cubic_cell_side_angstrom": 14.583, "positions_angstrom": {"Ga": [[6.728, 5.905, 4.523], [2.568, 11.487, 7.886], [11.871, 11.746, 2.045], [5.678, 3.378, 1.968], [3.136, 9.538, 14.572], [4.975, 11.998, 1.463], [14.241, 12.022, 4.931], [8.511, 9.591, 11.872]], "Ge": [[3.336, 3.78, 5.33], [6.406, 11.238, 6.981], [4.325, 6.003, 5.005], [2.634, 7.559, 13.222], [7.882, 13.443, 10.506], [13.771, 8.971, 0.558], [1.992, 11.359, 5.486], [2.214, 5.151, 10.14], [11.649, 4.126, 1.31], [13.112, 11.358, 0.012], [3.638, 13.126, 14.341], [13.77, 13.225, 10.945], [9.465, 6.472, 9.164]], "Sb": [[14.289, 5.51, 13.444], [8.146, 0.025, 5.241], [3.17, 0.459, 3.225], [14.213, 14.236, 3.415], [11.872, 4.065, 7.869], [2.396, 11.402, 12.741], [3.055, 1.746, 11.624], [1.828, 8.683, 5.215], [13.748, 7.354, 5.478], [14.495, 4.924, 6.961], [10.02, 12.993, 9.016], [11.628, 12.446, 12.666], [12.185, 0.825, 14.106], [9.948, 12.317, 5.15], [4.609, 5.057, 8.998], [5.555, 2.865, 10.774], [6.195, 1.611, 0.055], [2.452, 4.889, 12.771], [4.059, 12.329, 3.968], [9.371, 5.266, 12.732], [11.44, 4.862, 3.839], [7.992, 11.172, 3.369], [6.106, 0.284, 9.032], [3.611, 2.499, 7.664], [14.329, 1.534, 5.614], [7.063, 11.774, 12.457], [5.659, 13.639, 6.312], [1.398, 3.126, 3.574], [11.226, 2.133, 11.711], [3.001, 7.02, 2.905], [3.882, 7.724, 6.99], [6.069, 6.648, 11.145], [0.116, 6.569, 9.325], [11.229, 6.757, 11.11], [3.362, 1.19, 0.039], [9.06, 0.897, 7.819], [13.174, 4.626, 10.923], [9.062, 3.159, 3.7], [1.312, 2.742, 9.415], [0.882, 12.659, 0.324], [7.683, 5.203, 2.164], [13.149, 10.826, 9.049], [5.4, 9.51, 5.204], [9.08, 13.002, 14.16], [3.98, 13.745, 10.736], [8.981, 10.769, 7.445], [10.0, 7.105, 2.66], [10.118, 6.159, 6.63]], "Te": [[8.635, 0.819, 12.133], [2.26, 0.251, 6.013], [12.549, 0.693, 9.729], [0.394, 5.818, 3.045], [12.075, 8.542, 7.606], [1.321, 10.049, 1.867], [7.669, 8.446, 9.473], [9.661, 10.482, 1.173], [11.24, 1.903, 6.162], [1.139, 9.714, 9.156], [12.534, 10.223, 4.055], [5.28, 2.196, 4.356], [0.256, 0.185, 12.854], [3.368, 4.458, 1.465], [4.917, 10.951, 9.063], [5.574, 9.55, 0.935], [6.042, 4.139, 13.277], [11.371, 6.509, 0.212], [8.393, 4.297, 10.066], [13.864, 2.939, 0.534], [7.034, 13.589, 2.053], [3.937, 8.499, 11.17], [13.242, 12.952, 7.167], [0.179, 8.407, 12.635], [11.44, 14.225, 2.852], [1.7, 13.703, 9.094], [7.941, 4.184, 6.241], [9.762, 2.483, 0.588], [7.928, 8.168, 5.272], [7.806, 7.577, 13.498], [11.136, 9.754, 11.882]]}}, "structure_relaxed_by_dft": {"cubic_cell_side_angstrom": 14.731, "positions_angstrom": {"Ga": [[6.849, 5.987, 4.742], [2.432, 11.723, 7.896], [11.887, 11.736, 1.975], [5.758, 3.253, 2.116], [3.168, 9.741, 14.64], [4.827, 12.2, 1.701], [14.271, 12.136, 4.882], [8.566, 9.636, 11.934]], "Ge": [[3.485, 3.971, 5.36], [6.51, 11.492, 7.091], [4.439, 6.211, 5.209], [2.712, 7.704, 13.307], [8.049, 13.426, 10.674], [13.93, 9.084, 0.404], [1.801, 11.382, 5.529], [2.408, 5.193, 10.242], [11.862, 4.151, 1.348], [13.195, 11.46, 14.65], [3.473, 13.372, 14.719], [13.797, 13.319, 11.103], [9.624, 6.499, 9.291]], "Sb": [[14.461, 5.616, 13.425], [8.293, 0.025, 5.373], [2.569, 0.093, 3.407], [14.322, 14.186, 3.051], [12.082, 3.887, 7.854], [2.439, 11.74, 12.835], [3.132, 1.556, 11.74], [1.79, 8.717, 5.663], [13.854, 7.324, 5.538], [14.662, 4.858, 6.942], [10.175, 13.083, 9.121], [11.603, 12.584, 12.818], [12.265, 0.803, 14.329], [10.054, 12.447, 5.183], [4.815, 4.85, 9.124], [5.668, 2.717, 10.96], [6.224, 1.64, 0.078], [2.518, 5.002, 12.919], [3.896, 12.401, 4.22], [9.621, 5.415, 12.892], [11.625, 4.855, 3.898], [8.002, 11.336, 3.472], [6.361, 0.161, 9.147], [3.456, 2.456, 7.58], [14.136, 1.959, 4.539], [7.086, 11.776, 12.599], [5.747, 13.91, 6.42], [1.898, 3.606, 3.192], [11.31, 2.105, 11.907], [3.096, 7.595, 3.303], [4.059, 7.871, 7.286], [6.193, 6.555, 11.225], [0.264, 6.554, 9.294], [11.474, 6.895, 11.173], [3.342, 1.322, 14.689], [9.131, 0.82, 8.013], [13.378, 4.703, 10.885], [9.243, 3.134, 3.83], [1.317, 2.861, 9.563], [0.723, 12.941, 0.259], [7.771, 5.184, 2.392], [13.278, 10.893, 9.073], [5.548, 9.594, 5.425], [9.059, 13.017, 14.371], [4.001, 13.592, 10.889], [9.05, 10.923, 7.591], [10.06, 7.002, 2.677], [10.347, 6.054, 6.758]], "Te": [[8.758, 0.74, 12.288], [1.548, 0.671, 6.02], [12.705, 0.757, 9.918], [0.598, 6.134, 2.945], [12.378, 8.469, 7.759], [1.3, 10.177, 1.741], [7.731, 8.43, 9.535], [9.586, 10.479, 1.222], [11.758, 1.629, 6.101], [1.191, 9.982, 9.428], [12.643, 10.246, 3.996], [5.512, 2.384, 4.561], [0.134, 0.232, 12.972], [3.782, 4.846, 1.484], [4.801, 11.087, 9.021], [5.551, 9.835, 0.912], [6.104, 4.179, 13.411], [11.642, 6.592, 0.343], [8.556, 4.363, 10.299], [14.026, 2.936, 0.453], [6.967, 13.718, 2.157], [4.206, 8.588, 11.347], [13.313, 13.02, 7.186], [0.169, 8.414, 12.61], [11.177, 14.145, 2.702], [1.792, 13.943, 9.226], [8.143, 4.217, 6.401], [9.907, 2.602, 0.636], [8.052, 8.261, 5.383], [7.933, 7.62, 13.576], [11.194, 9.87, 11.926]]}}, "run_times": ["melt and quench on a learned NEP in LAMMPS, and an anneal on PET-MAD-S 1.6, 6 runs (100 atoms): 1,151 to 1,343 s each on 4 vCPUs (AMD EPYC).", "r²SCAN+rVV10 relaxation in VASP, 6 runs (100 atoms): 740 to 1,686 s each on 16 vCPUs (AMD EPYC, Intel Xeon).", "r²SCAN response to a field in VASP, with no result, 3 runs: 130 to 15,868 s each on 16 vCPUs (AMD EPYC).", "r²SCAN+rVV10 elastic constants in VASP, 6 runs (100 atoms): 617 to 1,527 s each on 16 vCPUs (AMD EPYC, Intel Xeon).", "HSE06 levels in VASP, 4 runs (100 atoms): 177 to 391 s each on 16 vCPUs (AMD EPYC).", "r²SCAN optical spectrum in VASP, 4 runs (100 atoms): 406 to 779 s each on 16 vCPUs (AMD EPYC, Intel Xeon).", "r²SCAN response to a field in VASP (100 atoms): 6,079 s on 16 vCPUs (AMD EPYC).", "r²SCAN+rVV10 force constants in VASP (100 atoms): 907 s on 16 vCPUs (AMD EPYC)."]}